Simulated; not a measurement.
{"formula": "LaPdAu3", "space_group": "P2_1/m", "property": "electric field gradients and quadrupole couplings", "method": {"name": "r²SCAN", "program": "our DFT code", "known_error": "These runs use's own PAW data, which differ from the ground state's."}, "notes": ["The gradients are for atoms at rest. Vzz is the tensor's principal value of largest size. A coupling is the size of eQVzz/h, for the isotope's tabulated quadrupole moment Q (Stone, IAEA, INDC(NDS)-0833, 2021). A site's number counts its element's sites in the structure's order.", "Spin–orbit coupling is left out, which can move the gradients at and beside Au. In our tests it moved some heavy elements' by next to nothing, and Bi's in Bi₂Se₃ by over half."], "caution": "Some of these results are doubtful; see the notes after them.", "structure": {"cell": {"a": 5.466, "b": 5.558, "c": 7.253, "beta": 109.44}, "sites": [["La", "2e", 0.2385, 0.25, 0.1673], ["Pd", "2e", 0.6316, 0.25, 0.9589], ["Au", "2e", 0.6755, 0.25, 0.6013], ["Au", "4f", 0.1944, 0.0062, 0.6937]], "relaxed_in": "r²SCAN", "starting_structure": "a calculated one from the Alexandria database"}, "values": {"sites": {"La": {"Vzz_1e21_V_per_m2": -9.0, "asymmetry": 0.99, "isotope": "139La", "quadrupole_coupling_size_MHz": 44.8, "highest_NQR_line_MHz": 8.58}, "Pd": {"Vzz_1e21_V_per_m2": -11.2, "asymmetry": 0.3, "isotope": "105Pd", "quadrupole_coupling_size_MHz": 179, "highest_NQR_line_MHz": 52.9}, "Au1": {"Vzz_1e21_V_per_m2": -23.8, "asymmetry": 0.51, "Vzz_axis": "at 26° to its shortest bond (to Pd)", "isotope": "197Au", "quadrupole_coupling_size_MHz": 315, "highest_NQR_line_MHz": 164}, "Au2": {"Vzz_1e21_V_per_m2": 18.3, "asymmetry": 0.41, "Vzz_axis": "at 90° to its shortest bond (to Au)", "isotope": "197Au", "quadrupole_coupling_size_MHz": 242, "highest_NQR_line_MHz": 124}}}, "ground_state": {"method": "r²SCAN", "program": "our DFT code", "energy_above_hull_meV_per_atom": 99, "magnetic_order": "none"}, "notes_on_the_results": {"notes": ["By Löwdin's projections in our DFT code, Au1's d orbitals hold 9.71 electrons, and dxy + dx²−y² − (dxz + dyz)/2 − dz² is 0.00, with z along the axis of Vzz; Au2's d orbitals hold 9.69 electrons, and dxy + dx²−y² − (dxz + dyz)/2 − dz² is 0.00, with z along the axis of Vzz. These counts move charge from anions to cations, so they compare only between sites with like neighbours, and to about 0.03 electron. A positive imbalance makes Vzz more positive, but uneven p orbitals, which aren't counted, often outweigh it.", "The gradient at Pd is what is left of large parts that cancel. In our repeats of gradients over 0.3 × 10²¹ V/m² that passed our other checks, our DFT code's and VASP's sizes differed by over a quarter at 3 of 36 sites of Pd.", "The gradient at Au1 and Au2 is less sure than the known error says. Those of linear gold(I) were 11 to 38% too small, and those of square-planar gold(III) up to 1.9 mm/s off, most of all where the measured one is near zero.", "At La and Pd, a coarser mesh of k-points may change the gradient by up to a quarter, or by 0.04 × 10²¹ V/m² where it is small.", "Where the asymmetry is near 1, Vzz's sign and axis say little."]}, "run_times": {"this_property": ["Our DFT code, r²SCAN single point with electric field gradients (10 atoms, 1,920 k-points): 1.7 min on 16 vCPUs (Intel Xeon).", "Our DFT code, r²SCAN single point with electric field gradients on a coarser k-mesh as a check (10 atoms, 924 k-points): 26 s on 16 vCPUs (Intel Xeon).", "Our DFT code, r²SCAN single point (10 atoms, 420 k-points): 25 s on 16 vCPUs (Intel Xeon).", "Together these used 41 vCPU-minutes."]}}